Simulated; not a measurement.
{"material": "amorphous SiO₂/largely crystalline HfO₂ with an oxide layer of Rb, at 10.9×10¹⁴ cations/cm²", "family": "thinner and thicker dipole layers between amorphous silica and largely crystalline hafnia", "design": {"dopant": "Rb", "codopant": null, "share": 50, "cations": 12}, "added_cations_1e14_per_cm2": {"Rb": 10.88}, "method": "Learned potentials made this structure. NEP89 quenched the two films, and PET-MAD relaxed them, and then, with every mass set to 25 u, melted the middle of the stack at 5000 K, held it at 3200 K for 4.5 ps, cooled it to 1400 K in 9 ps and then to 100 K, and relaxed it. r²SCAN at 500 eV (PAW, Γ point, dipole correction) then relaxed it for up to 12 steps, towards 0.12 eV/Å. Atoms tagged 0 stayed where the potentials put them, and those tagged 2 moved as one body. The undoped stacks' and crystalline oxides' values were calculated beforehand in the DFT code, with the same PAW files. A threshold shift is the vacuum step of a blank, which is the same stack with a layer of HfO₂, less this stack's. The blank's layer has as many cations as this one. What HSE06 adds to the blank is taken from a blank with eight. No cell was tested for whether bonds still join the silica to the hafnia.", "check_against_measurements": "At this dose the method failed its check. With La, Al and Y, mean shifts from the blank were 0.37 V off, where predicting no shift gives 0.29, though the three came out in the measured order. From the stack with no layer, which wasn't the check's zero, they were 0.20 V off. The measured values were interpolated or scaled from other doses, and the other elements and quantities are unchecked at this one. No measured shift was compared for Rb.", "limits": "There is no silicon channel, gate metal or fixed charge, and the layer was put at the interface by hand. The potentials have no explicit long-range electrostatics. PET-MAD's energies favour large dipoles more than r²SCAN's do, so it probably exaggerates differences between layers. The slab's free faces can set its gap. The melt's height is fixed by an assumed volume for each oxide, which the added thickness mostly repeats.", "note": "This is one small glass. Its step scatters from glass to glass by 0.6 to 1.2 V, depending on the layer, so only the mean of many is a prediction. A state's shares are as the DFT code divides it among the atoms, and another division would give other shares.", "zero_of_the_shifts": "The blank only adds HfO₂ to HfO₂, which should shift nothing, yet its vacuum step lies 0.41 ± 0.05 V from that of the stack with no layer, for an unknown cause. So the zero of these shifts is unsure by about that much, and those from the blank were mostly more negative than the measured ones.", "threshold_shift_of_all_cells_V": {"mean": -2.973, "standard_error": 0.124, "cells": 98, "mean_from_the_stack_with_no_layer": -2.576}, "r2SCAN": {"vacuum_step_hafnia_less_silica_eV": 2.307, "slab_gap_eV": 1.762, "highest_filled_state_shares": {"O": 0.95, "Si": 0.0, "Hf": 0.05, "Rb": 0.0}, "lowest_empty_state_shares": {"O": 0.61, "Si": 0.34, "Hf": 0.0, "Rb": 0.05}, "threshold_shift_V": -3.716, "largest_force_left_eV_per_angstrom": 0.693, "dopants": {"Rb": {"effective_coordination_number": 4.92, "oxygen_bond_angstrom": 2.894, "share_of_its_oxygens_on_Si": 0.73, "share_of_its_oxygens_on_Hf": 0.38}}, "Si_O_Si_bridges": 43, "oxygens_on_one_Si": 11, "O_O_bonds": 0}, "structure_from_the_learned_potentials": {"cell_angstrom": [10.5, 10.5, 31.0], "elements": "O O Si O O O O O O O Si O O O Si Si O O Si Si O O Si Si O O Si O Si Si O Si Si Si Si Si O Si Si O Si O Si O O O O O Si O O O O O O Si O O O O O O O Si O O Si O O O O O Hf O O Hf O O O O O Hf Hf Hf O Hf O O O O Hf O O O Hf O O Hf Hf O O O O O O O Hf O O O Hf Hf Hf O O O O O O O O Hf O O O Hf Hf Hf O Hf O Hf O O Hf O O O O Hf Hf Hf O O Rb Rb Rb Rb Rb Rb O Rb Rb O Rb O O Rb Rb O Rb O", "tags": "010111010010110100001001011111000111000000000101000011110111110111111000211212212211112222212211112211211212211121122121221121121222211211221221111111111111111111", "positions_angstrom": [[8.918, 8.432, 8.424], [1.061, 9.9, 9.693], [9.775, 1.052, 7.19], [7.809, 9.857, 10.213], [9.926, 8.347, 10.908], [5.689, 0.377, 11.146], [4.837, 8.443, 8.022], [3.453, 6.009, 11.904], [6.283, 1.078, 8.637], [0.777, 1.049, 6.602], [7.706, 6.047, 11.876], [5.702, 6.305, 5.593], [0.917, 0.839, 11.707], [4.885, 6.643, 9.969], [7.134, 6.383, 6.465], [1.875, 10.37, 12.624], [3.78, 4.45, 5.338], [2.109, 9.531, 5.478], [1.842, 8.138, 6.319], [5.511, 2.351, 7.992], [1.769, 8.829, 11.995], [2.535, 3.349, 7.292], [4.111, 5.93, 5.989], [8.708, 3.29, 10.45], [6.579, 3.515, 7.769], [1.487, 10.366, 14.126], [0.561, 1.12, 10.074], [6.043, 5.947, 12.163], [1.021, 8.546, 10.579], [8.577, 8.42, 10.018], [4.159, 5.885, 7.613], [8.142, 3.76, 7.491], [2.794, 3.078, 8.861], [9.469, 1.928, 16.964], [4.817, 6.81, 11.553], [2.071, 5.63, 10.99], [8.94, 2.442, 6.89], [2.239, 0.499, 6.176], [9.228, 8.556, 6.833], [8.087, 7.658, 6.064], [5.133, 6.892, 8.456], [8.111, 5.044, 6.466], [3.501, 2.99, 6.027], [4.367, 2.756, 9.06], [4.866, 2.257, 6.517], [7.548, 2.098, 10.616], [2.849, 6.98, 5.67], [4.671, 6.1, 18.186], [3.508, 9.333, 8.351], [3.264, 0.193, 7.457], [6.653, 6.576, 8.008], [2.259, 8.384, 7.888], [7.76, 7.124, 10.585], [3.104, 7.836, 16.799], [1.025, 5.17, 12.042], [4.422, 9.868, 11.34], [0.204, 7.961, 6.376], [2.501, 4.482, 9.776], [10.498, 5.875, 15.915], [8.38, 6.466, 13.216], [4.84, 8.397, 11.936], [10.236, 0.583, 16.529], [8.663, 4.085, 9.002], [6.905, 0.69, 10.103], [3.706, 9.671, 9.907], [10.109, 2.566, 10.68], [3.262, 6.921, 18.079], [1.875, 1.914, 9.438], [1.626, 7.043, 10.152], [9.102, 10.183, 6.581], [2.8, 1.732, 5.245], [9.939, 0.973, 8.81], [10.312, 7.886, 25.328], [5.118, 10.25, 22.101], [0.018, 4.788, 19.976], [6.811, 2.638, 25.331], [1.832, 5.978, 18.207], [1.564, 3.931, 25.703], [3.311, 1.163, 23.941], [6.821, 7.402, 19.99], [10.31, 9.137, 23.745], [3.312, 2.636, 25.329], [5.138, 0.867, 20.082], [10.349, 8.948, 21.58], [10.334, 7.368, 20.054], [10.492, 5.12, 17.68], [8.562, 1.492, 25.755], [3.311, 6.414, 23.943], [6.813, 6.413, 23.943], [8.56, 9.181, 25.703], [8.562, 5.3, 24.23], [8.563, 7.781, 21.775], [10.312, 6.415, 23.939], [1.56, 1.49, 25.753], [10.407, 3.696, 21.668], [6.754, 4.903, 20.078], [8.491, 10.286, 22.121], [8.52, 6.293, 20.274], [3.312, 7.887, 25.33], [5.061, 1.49, 25.754], [8.85, 2.48, 21.55], [4.929, 7.737, 21.63], [10.311, 1.164, 23.942], [1.492, 5.122, 22.157], [8.763, 5.896, 18.241], [5.062, 6.74, 25.755], [5.108, 6.204, 20.287], [6.811, 9.136, 23.746], [10.311, 3.888, 23.748], [0.049, 3.19, 17.235], [6.773, 8.815, 21.602], [8.484, 0.899, 20.318], [6.813, 7.886, 25.33], [1.56, 2.635, 21.374], [1.654, 7.779, 21.735], [5.057, 3.931, 25.703], [8.558, 3.933, 25.705], [5.148, 4.976, 22.095], [6.812, 1.164, 23.943], [6.845, 10.105, 20.009], [8.564, 6.74, 25.755], [5.061, 0.05, 24.23], [3.166, 7.55, 19.631], [10.084, 10.164, 20.032], [3.311, 3.887, 23.745], [3.229, 3.675, 21.71], [6.803, 3.606, 21.571], [1.56, 0.051, 24.228], [6.819, 2.153, 20.212], [5.061, 5.301, 24.23], [5.061, 9.181, 25.703], [8.56, 0.052, 24.23], [6.811, 3.886, 23.747], [3.296, 5.018, 20.276], [3.251, 9.109, 21.584], [1.56, 9.181, 25.701], [4.713, 2.485, 21.32], [8.554, 5.013, 21.992], [3.312, 9.135, 23.746], [10.312, 2.637, 25.331], [1.568, 6.276, 20.419], [1.561, 5.301, 24.23], [1.56, 6.74, 25.755], [8.377, 2.425, 15.874], [9.952, 4.014, 13.902], [3.131, 10.494, 16.332], [0.306, 8.73, 17.699], [6.995, 10.103, 17.276], [2.614, 5.845, 15.008], [0.079, 7.696, 13.89], [4.959, 1.171, 18.192], [6.42, 3.405, 17.777], [9.353, 0.618, 13.986], [8.792, 1.633, 18.447], [0.481, 5.514, 8.009], [1.536, 10.218, 22.166], [3.419, 10.301, 20.052], [4.865, 3.127, 11.824], [1.517, 1.404, 19.015], [8.17, 4.486, 11.446], [7.494, 6.027, 15.85], [3.486, 0.226, 12.338]]}, "structure_after_r2SCAN": {"cell_angstrom": [10.5, 10.5, 31.0], "elements": "O O Si O O O O O O O Si O O O Si Si O O Si Si O O Si Si O O Si O Si Si O Si Si Si Si Si O Si Si O Si O Si O O O O O Si O O O O O O Si O O O O O O O Si O O Si O O O O O Hf O O Hf O O O O O Hf Hf Hf O Hf O O O O Hf O O O Hf O O Hf Hf O O O O O O O Hf O O O Hf Hf Hf O O O O O O O O Hf O O O Hf Hf Hf O Hf O Hf O O Hf O O O O Hf Hf Hf O O Rb Rb Rb Rb Rb Rb O Rb Rb O Rb O O Rb Rb O Rb O", "tags": "010111010010110100001001011111000111000000000101000011110111110111111000211212212211112222212211112211211212211121122121221121121222211211221221111111111111111111", "positions_angstrom": [[8.918, 8.432, 8.424], [1.047, 9.899, 9.723], [9.775, 1.052, 7.19], [7.811, 9.884, 10.194], [9.9, 8.342, 10.888], [5.678, 0.358, 11.147], [4.837, 8.443, 8.022], [3.452, 5.957, 11.876], [6.283, 1.078, 8.637], [0.777, 1.049, 6.602], [7.704, 6.115, 11.853], [5.702, 6.305, 5.593], [0.902, 0.876, 11.698], [4.907, 6.697, 9.976], [7.134, 6.383, 6.465], [1.841, 10.44, 12.662], [3.78, 4.45, 5.338], [2.109, 9.531, 5.478], [1.842, 8.138, 6.319], [5.511, 2.351, 7.992], [1.705, 8.892, 12.071], [2.535, 3.349, 7.292], [4.111, 5.93, 5.989], [8.689, 3.31, 10.471], [6.579, 3.515, 7.769], [1.466, 10.565, 14.158], [0.561, 1.138, 10.083], [6.044, 5.997, 12.183], [1.0, 8.562, 10.652], [8.561, 8.437, 10.019], [4.159, 5.885, 7.613], [8.142, 3.76, 7.491], [2.794, 3.078, 8.861], [8.586, 1.712, 16.742], [4.788, 6.806, 11.57], [2.056, 5.59, 11.026], [8.94, 2.442, 6.89], [2.239, 0.499, 6.176], [9.228, 8.556, 6.833], [8.087, 7.658, 6.064], [5.133, 6.892, 8.456], [8.111, 5.044, 6.466], [3.501, 2.99, 6.027], [4.367, 2.756, 9.06], [4.866, 2.257, 6.517], [7.516, 2.122, 10.615], [2.849, 6.98, 5.67], [3.446, 5.937, 18.056], [3.508, 9.333, 8.351], [3.264, 0.193, 7.457], [6.653, 6.576, 8.008], [2.259, 8.384, 7.888], [7.711, 7.148, 10.523], [1.957, 7.592, 16.564], [0.967, 5.061, 11.993], [4.386, 9.874, 11.351], [0.204, 7.961, 6.376], [2.488, 4.491, 9.733], [9.382, 5.828, 15.953], [8.445, 6.596, 13.118], [4.776, 8.401, 11.953], [9.694, 0.573, 16.445], [8.663, 4.085, 9.002], [6.888, 0.704, 10.119], [3.699, 9.674, 9.898], [10.078, 2.56, 10.646], [2.08, 6.826, 17.938], [1.868, 1.908, 9.401], [1.636, 7.067, 10.23], [9.102, 10.183, 6.581], [2.8, 1.732, 5.245], [9.939, 0.973, 8.81], [9.135, 7.87, 25.195], [3.953, 10.269, 21.942], [-1.089, 4.693, 19.836], [5.635, 2.622, 25.198], [0.663, 5.88, 18.117], [0.388, 3.915, 25.569], [2.135, 1.147, 23.808], [5.627, 7.398, 19.868], [9.133, 9.121, 23.612], [2.135, 2.621, 25.196], [4.016, 0.958, 19.915], [9.186, 8.877, 21.469], [9.14, 7.265, 19.945], [9.281, 5.032, 17.689], [7.385, 1.476, 25.622], [2.135, 6.398, 23.81], [5.636, 6.397, 23.809], [7.384, 9.165, 25.57], [7.385, 5.285, 24.097], [7.36, 7.755, 21.652], [9.136, 6.399, 23.806], [0.384, 1.474, 25.62], [9.277, 3.649, 21.563], [5.555, 4.896, 19.976], [7.26, 10.271, 21.929], [7.291, 6.269, 20.2], [2.135, 7.871, 25.197], [3.885, 1.475, 25.621], [7.838, 2.367, 21.29], [3.709, 7.752, 21.466], [9.134, 1.148, 23.809], [0.352, 5.112, 22.023], [7.518, 5.792, 18.127], [3.886, 6.725, 25.622], [3.927, 6.197, 20.171], [5.634, 9.12, 23.613], [9.134, 3.872, 23.615], [-1.095, 3.153, 17.036], [5.574, 8.843, 21.454], [7.332, 0.816, 20.126], [5.636, 7.87, 25.196], [0.462, 2.622, 21.306], [0.514, 7.782, 21.557], [3.881, 3.916, 25.57], [7.382, 3.917, 25.572], [3.97, 4.988, 21.963], [5.635, 1.148, 23.81], [5.636, 10.118, 19.787], [7.387, 6.724, 25.622], [3.885, 0.034, 24.097], [1.962, 7.554, 19.411], [8.912, 10.033, 19.885], [2.135, 3.871, 23.612], [2.102, 3.677, 21.604], [5.608, 3.579, 21.447], [0.384, 0.035, 24.094], [5.752, 2.176, 20.007], [3.885, 5.285, 24.097], [3.884, 9.165, 25.57], [7.384, 0.036, 24.097], [5.635, 3.87, 23.614], [2.137, 4.995, 20.144], [2.08, 9.168, 21.45], [0.383, 9.165, 25.568], [3.672, 2.515, 21.254], [7.388, 4.949, 21.847], [2.135, 9.119, 23.612], [9.135, 2.621, 25.198], [0.418, 6.238, 20.3], [0.384, 5.285, 24.097], [0.384, 6.725, 25.622], [7.578, 1.908, 15.477], [9.42, 3.893, 14.03], [1.968, 10.324, 16.796], [-0.966, 8.598, 17.605], [5.64, 10.556, 16.833], [1.985, 3.944, 16.446], [0.83, 7.099, 14.227], [3.736, 1.523, 18.076], [5.646, 3.57, 17.683], [9.143, 0.108, 13.891], [7.747, 1.384, 18.131], [0.425, 5.6, 8.198], [0.36, 10.217, 22.001], [2.324, 10.322, 19.856], [4.974, 3.119, 12.101], [0.267, 1.345, 19.078], [8.122, 4.529, 11.412], [6.987, 6.716, 15.541], [3.45, 0.258, 12.315]]}, "run_times": ["melt and quench of 2 cells with the learned potential PET-MAD, 64 runs (162 atoms): 3,650 to 7,437 s each on 4 vCPUs (AMD EPYC).", "r²SCAN relaxation, 106 runs (162 atoms): 187 to 972 s each on 16 vCPUs (AMD EPYC, Intel Xeon).", "HSE06 single point, 4 runs (162 atoms): 448 to 1,031 s each on 16 vCPUs (AMD EPYC, Intel Xeon).", "r²SCAN relaxation (162 atoms): 435 s on 16 vCPUs (AMD EPYC)."]}